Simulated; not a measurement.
{"formula": "Sr2Ag4Zn3In", "space_group": "P-4m2", "property": "plasma frequency and Fermi velocity", "method": {"name": "r²SCAN", "program": "The DFT code and BoltzTraP2 26.3.1", "known_error": "In our tests on 28 metals, its plasma frequencies missed the measured ones by 13% in the median and were mostly too high, most of all in the magnets Fe and FeSn, at 1.7 and 2.6 times the measured."}, "notes": ["BoltzTraP2 interpolated the bands from 594 irreducible k-points. The sums over the Fermi surface are at 300 K, without spin–orbit coupling. The plasma frequency is Drude's, unscreened. All electrons are taken to have one mean free path λ, which isn't calculated. Correlations that make electrons heavier are left out."], "structure": {"cell": {"a": 4.465, "c": 11.299}, "sites": [["Sr", "2g", 0, 0.5, 0.2415], ["Ag", "1a", 0, 0, 0], ["Ag", "1b", 0.5, 0.5, 0], ["Ag", "2g", 0, 0.5, 0.6471], ["Zn", "1c", 0.5, 0.5, 0.5], ["Zn", "2g", 0, 0.5, 0.877], ["In", "1d", 0, 0, 0.5]], "relaxed_in": "r²SCAN", "starting_structure": "a calculated one from the Alexandria database"}, "values": {"plasma_frequency_eV": 5.17, "rms_fermi_velocity_1e5_m_per_s": 6.94, "resistivity_times_mean_free_path_1e-16_ohm_m2": 14.0, "lowest_plasma_frequency_eV": 4.35, "highest_plasma_frequency_eV": 5.54, "resistivity_times_mean_free_path_along_best_axis_1e-16_ohm_m2": 12.0, "resistivity_times_mean_free_path_along_worst_axis_1e-16_ohm_m2": 21.2}, "ground_state": {"method": "r²SCAN", "program": "dft", "energy_above_hull_meV_per_atom": 56, "magnetic_order": "none"}, "notes_on_the_results": {"notes": ["The plasma frequency is 5.54 eV in the ab plane and 4.35 along c, with a root mean square of 5.17. On their own k-mesh, these sums have 0.48 states per eV and atom at the Fermi level.", "The resistivity times λ is 12.0 × 10⁻¹⁶ Ω m² in the ab plane and 21.2 along c, with a harmonic mean of 14.0."]}, "run_times": {"this_property": ["r²SCAN single point with band energies (10 atoms, 196 k-points, bands at 45 k-points): 40 s on 4 vCPUs (AMD EPYC).", "r²SCAN single point with band energies, 6 runs (10 atoms, 196 k-points): from 16 s (bands at 243 k-points) to 45 s (bands at 320 k-points) on 16 vCPUs (AMD EPYC), summing to 3.3 min.", "BoltzTraP2, band interpolation and Boltzmann transport, 4 runs (10 atoms, 10 bands): from 9 s (594 irreducible k-points) to 10 s (243 irreducible k-points) on 4 vCPUs (AMD EPYC), summing to 39 s.", "Together these used 58 vCPU-minutes."]}}